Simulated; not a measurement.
{"material": "Pt₃Sn(111) on Hf-ended SrHfO₃(010) (orthorhombic perovskite structure)", "family": "metal films on oxides and halides", "design": {"metal": "Pt3Sn(111)", "substrate": "SrHfO3(010):Hf"}, "interface": "Pt₃Sn(111) on Hf-ended SrHfO₃(010) (orthorhombic perovskite structure)", "metal_structure": "L1₂", "model": "A clean film on a clean face, at 0 K. It is strained to a common cell with at least six of its atoms to a layer, and never to a smaller one or a multiple of that, even where the two lattices match, so it usually meets the face at many different sites. The work of adhesion is the work to part them, or twice the metal's surface energy if that is less. The contact angle follows from it by the Young–Dupré equation.", "method": "r²SCAN+rVV10 with PAW at 450 eV, in the DFT code. The learned potential PET-MAD searched for the face's reconstruction and the film's placing, and DFT relaxed the lowest that it found, with the ceramic's lower half held and the film's outer layers rigid. There is no dipole correction. Each material's crystal and surface energy, and an insulator's band edges, were calculated once beforehand, and aren't among this design's timed runs.", "check_against_measurements": {"summary": "The work of adhesion was compared with published wetting, mostly read at second hand (Harding 1970, Ogino 1973, Li 1992, Gladkikh 2015, and others). Nearly all is of liquid drops, whose works were divided by 0.78, the median ratio of the liquids' measured tensions to the calculated surface energies. On 46 pairs, changes were 0.73 J/m² off, against 0.84 for predicting none, but changes of substrate alone were no better than predicting none, and Fe, Co and Ni on silica came out about 1 J/m² too low. So the least change is supported only for a change of metal. A single contact angle, fitted to all pairs, does better, at 0.60. Pairs that reacted in the laboratory were left out, though some are allowed here, such as Ti on MgO. The angle was not scored, and the height and the barrier are unchecked. Three pairs that were found later, on Y₂O₃ and BaTiO₃, were missed by 0.4 to 0.6 J/m², and leave those figures nearly as they are. Only 16 of the listed crystals were compared, so the rest are unchecked, as are films of Sb, Bi and compounds.", "properties": {"work of adhesion": {"bar": "missed, with an error in a change of 0.73 J/m² where at most 0.45 was allowed, and 73% of signs right where 80% were needed", "least_change_taken_as_resolved": "0.8 J/m²"}}, "failed": {"a work of adhesion's change between two substrates": "an error in a change of 0.68 J/m², against a bar of 0.45 and 0.60 for predicting no change"}}, "warnings": ["This face's ending names its highest atoms, or an ionic crystal's highest cation, which needn't make up its whole outer plane.", "To fit the cell, the film is strained by over 7% in one direction, far more than a thick film would hold. The work to part is that strained film's, while the metal's surface energy, which sets the contact angle and caps the work of adhesion, is the unstrained one.", "The film is perfectly ordered, and none of its elements is let gather at a face. Its contact angle is only formal."], "caution": "Some of these results are doubtful; see the notes after them.", "work_of_adhesion_J_per_m2": 1.21, "work_to_part_J_per_m2": 1.21, "work_to_part_before_sides_relax_J_per_m2": 1.67, "work_to_part_by_PET_MAD_J_per_m2": 0.82, "given_back_as_sides_relax_J_per_m2": {"film": 0.09, "ceramic": 0.36}, "contact_angle_degrees": 107, "metal_surface_energy_J_per_m2": 1.71, "ceramic_surface_energy_mean_of_both_faces_J_per_m2": 1.52, "first_layer_above_highest_ceramic_atom_angstrom": 2.27, "first_layer_to_nearest_ceramic_atom": {"Pt–Sr": {"least_angstrom": 4.82, "mean_angstrom": 5.11, "film_atoms": 15, "film_atoms_near_the_least": 11, "near_means_within_angstrom": 0.35}, "Pt–O": {"least_angstrom": 2.2, "mean_angstrom": 3.23, "film_atoms": 15, "film_atoms_near_the_least": 1, "near_means_within_angstrom": 0.35}, "Pt–Hf": {"least_angstrom": 2.89, "mean_angstrom": 3.3, "film_atoms": 15, "film_atoms_near_the_least": 8, "near_means_within_angstrom": 0.35}, "Sn–Sr": {"least_angstrom": 4.16, "mean_angstrom": 4.71, "film_atoms": 5, "film_atoms_near_the_least": 1, "near_means_within_angstrom": 0.35}, "Sn–O": {"least_angstrom": 2.1, "mean_angstrom": 2.51, "film_atoms": 5, "film_atoms_near_the_least": 3, "near_means_within_angstrom": 0.35}, "Sn–Hf": {"least_angstrom": 3.12, "mean_angstrom": 3.25, "film_atoms": 5, "film_atoms_near_the_least": 5, "near_means_within_angstrom": 0.35}}, "in_the_top_angstrom_of_a_cell_of_the_bare_face": "4 O and 2 Hf", "area_angstrom2": 133.1, "film_principal_strains": [0.049, -0.089], "angle_as_laid_between_film_shortest_in_plane_bond_and_face_shortest_repeat_degrees": 0.0, "k_mesh": [5, 1, 1], "electron_barrier_with_HSE06_edges_eV": 3.32, "ceramic_HSE06_gap_on_its_mesh_eV": 5.88, "barrier_range_over_the_middle_atoms_eV": 0.58, "barrier_definition": "The bulk's HSE06 conduction edge, lined up on the electrostatic potential at the slab's middle atoms, less the slab's r²SCAN+rVV10 Fermi level. The range is the span of those atoms' line-ups. That span is between single sites of a thin, relaxed slab, and isn't the mean's error. In 173 test designs the innermost atoms alone moved the mean by at most about 0.25 eV.", "bulk_HSE06_and_r2SCAN_edges_seconds_on_16_CPUs": 79, "crystals": ["SrHfO₃ is indexed in Pnma, with a = 5.781 Å, b = 8.139 Å, c = 5.754 Å, as DFT relaxed it. It started from the Materials Project's entry mp-3378, which PET-MAD relaxed first.", "Pt₃Sn is indexed in Pm-3m, with a = 4.010 Å, as DFT relaxed it. It started from the Crystallography Open Database's entry 1523555, which PET-MAD relaxed first."], "structure_relaxed_by_PET_MAD": {"cell_angstrom": [[5.754, 0.0, 0.0], [0.0, 23.124, 0.0], [0.0, 0.0, 27.117]], "elements": ["Sr", "Sr", "Sr", "Sr", "Sr", "Sr", "Sr", "Sr", "O", "O", "O", "O", "O", "O", "O", "O", "O", "O", "O", "O", "O", "O", "O", "O", "Hf", "Hf", "Hf", "Hf", "Hf", "Hf", "Hf", "Hf", "O", "O", "O", "O", "O", "O", "O", "O", "Sr", "Sr", "Sr", "Sr", "Sr", "Sr", "Sr", "Sr", "O", "O", "O", "O", "O", "O", "O", "O", "O", "O", "O", "O", "O", "O", "O", "O", "Hf", "Hf", "Hf", "Hf", "Hf", "Hf", "Hf", "Hf", "O", "O", "O", "O", "O", "O", "O", "O", "Pt", "Pt", "Pt", "Pt", "Pt", "Pt", "Pt", "Pt", "Pt", "Pt", "Pt", "Pt", "Pt", "Pt", "Pt", "Sn", "Sn", "Sn", "Sn", "Sn", "Pt", "Pt", "Pt", "Pt", "Pt", "Pt", "Pt", "Pt", "Pt", "Pt", "Pt", "Pt", "Pt", "Pt", "Pt", "Sn", "Sn", "Sn", "Sn", "Sn", "Pt", "Pt", "Pt", "Pt", "Pt", "Pt", "Pt", "Pt", "Pt", "Pt", "Pt", "Pt", "Pt", "Pt", "Pt", "Sn", "Sn", "Sn", "Sn", "Sn", "Pt", "Pt", "Pt", "Pt", "Pt", "Pt", "Pt", "Pt", "Pt", "Pt", "Pt", "Pt", "Pt", "Pt", "Pt", "Sn", "Sn", "Sn", "Sn", "Sn"], "positions_angstrom": [[5.654, 5.559, 5.641], [5.654, 11.34, 5.641], [5.654, 17.121, 5.641], [5.654, 22.902, 5.641], [2.976, 2.668, 5.642], [2.976, 8.449, 5.642], [2.976, 14.23, 5.642], [2.976, 20.011, 5.642], [5.371, 3.041, 5.5], [5.371, 8.822, 5.5], [5.371, 14.603, 5.5], [5.371, 20.384, 5.5], [3.26, 0.15, 5.5], [3.26, 5.931, 5.5], [3.26, 11.712, 5.5], [3.26, 17.493, 5.5], [1.665, 4.096, 7.228], [1.665, 9.878, 7.228], [1.665, 15.659, 7.228], [1.665, 21.44, 7.228], [1.212, 1.206, 7.228], [1.212, 6.987, 7.228], [1.212, 12.768, 7.228], [1.212, 18.549, 7.228], [2.87, 23.099, 7.483], [2.87, 5.756, 7.483], [2.87, 11.537, 7.483], [2.87, 17.318, 7.483], [0.007, 2.865, 7.483], [0.007, 8.646, 7.483], [0.007, 14.427, 7.483], [0.007, 20.208, 7.483], [4.503, 4.524, 7.822], [4.503, 10.305, 7.822], [4.503, 16.086, 7.822], [4.503, 21.867, 7.822], [4.128, 1.633, 7.822], [4.128, 7.414, 7.822], [4.128, 13.195, 7.822], [4.128, 18.976, 7.822], [2.865, 2.943, 9.674], [2.913, 8.704, 9.696], [2.941, 14.544, 9.631], [2.817, 20.204, 9.629], [5.73, 0.124, 9.611], [5.732, 5.82, 9.696], [5.826, 11.475, 9.658], [5.718, 17.366, 9.602], [2.555, 5.762, 9.552], [2.563, 11.373, 9.562], [2.475, 17.296, 9.651], [2.482, 23.277, 9.543], [0.348, 2.786, 9.606], [0.347, 8.803, 9.612], [0.408, 14.704, 9.556], [0.355, 20.058, 9.533], [4.347, 1.414, 11.26], [4.374, 7.211, 11.332], [4.436, 13.025, 11.06], [4.367, 18.742, 11.186], [4.268, 4.339, 11.264], [4.346, 10.134, 11.315], [4.332, 15.896, 11.339], [4.242, 21.658, 11.038], [-0.072, 2.954, 11.605], [0.001, 8.654, 11.629], [0.094, 14.423, 11.522], [-0.106, 20.31, 11.476], [2.886, -0.024, 11.492], [2.794, 5.802, 11.556], [3.009, 11.669, 11.505], [2.953, 17.332, 11.637], [1.555, 1.549, 11.937], [1.526, 7.351, 11.509], [1.593, 13.121, 11.376], [1.644, 19.095, 11.831], [1.355, 4.405, 11.586], [1.438, 10.297, 11.97], [1.452, 15.935, 12.064], [1.325, 21.775, 11.481], [3.294, 26.835, 14.57], [6.315, 22.204, 14.539], [6.148, 40.99, 14.431], [8.641, 35.999, 14.382], [5.983, 31.495, 14.633], [7.751, 29.26, 14.544], [4.901, 24.633, 14.446], [4.722, 43.234, 14.328], [7.559, 38.582, 14.186], [4.62, 33.931, 14.519], [6.209, 27.028, 14.492], [3.364, 22.473, 14.382], [9.06, 40.947, 14.447], [5.88, 36.389, 14.38], [3.138, 31.71, 14.663], [4.7, 29.23, 14.441], [7.566, 24.679, 14.034], [7.816, 43.153, 13.688], [4.487, 38.572, 14.509], [7.234, 33.79, 14.052], [6.189, 28.591, 16.932], [3.406, 23.977, 16.875], [6.145, 42.505, 16.836], [5.903, 37.844, 16.912], [3.058, 33.255, 16.991], [4.58, 30.854, 17.012], [7.645, 26.202, 16.917], [4.729, 21.647, 16.789], [4.622, 40.162, 16.816], [7.299, 35.527, 16.909], [3.342, 28.467, 16.946], [6.298, 23.86, 16.887], [3.284, 42.469, 16.858], [8.722, 37.87, 16.752], [5.953, 33.191, 16.934], [7.533, 30.875, 16.882], [4.878, 26.213, 16.769], [1.96, 21.63, 16.782], [7.442, 40.162, 16.604], [4.447, 35.554, 16.692], [3.115, 29.986, 19.302], [6.567, 25.361, 19.302], [4.266, 43.86, 19.302], [7.718, 39.236, 19.302], [5.416, 34.611, 19.302], [4.841, 27.674, 19.302], [8.293, 23.049, 19.302], [5.992, 41.548, 19.302], [3.69, 36.923, 19.302], [7.142, 32.298, 19.302], [5.992, 29.986, 19.302], [3.69, 25.361, 19.302], [7.143, 43.86, 19.302], [4.841, 39.236, 19.302], [8.293, 34.611, 19.302], [7.718, 27.674, 19.302], [5.416, 23.049, 19.302], [3.115, 41.548, 19.302], [6.567, 36.923, 19.302], [4.266, 32.298, 19.302], [3.498, 26.903, 21.617], [6.951, 22.278, 21.617], [4.649, 40.777, 21.617], [8.102, 36.152, 21.617], [5.8, 31.528, 21.617], [7.526, 29.215, 21.617], [5.225, 24.59, 21.617], [2.923, 43.09, 21.617], [6.375, 38.465, 21.617], [4.074, 33.84, 21.617], [6.375, 26.903, 21.617], [4.074, 22.278, 21.617], [7.526, 40.777, 21.617], [5.225, 36.152, 21.617], [2.923, 31.528, 21.617], [4.649, 29.215, 21.617], [8.102, 24.59, 21.617], [5.8, 43.09, 21.617], [3.498, 38.465, 21.617], [6.951, 33.84, 21.617]]}, "structure_relaxed_by_DFT": {"cell_angstrom": [[5.754, 0.0, 0.0], [0.0, 23.124, 0.0], [0.0, 0.0, 27.117]], "elements": ["Sr", "Sr", "Sr", "Sr", "Sr", "Sr", "Sr", "Sr", "O", "O", "O", "O", "O", "O", "O", "O", "O", "O", "O", "O", "O", "O", "O", "O", "Hf", "Hf", "Hf", "Hf", "Hf", "Hf", "Hf", "Hf", "O", "O", "O", "O", "O", "O", "O", "O", "Sr", "Sr", "Sr", "Sr", "Sr", "Sr", "Sr", "Sr", "O", "O", "O", "O", "O", "O", "O", "O", "O", "O", "O", "O", "O", "O", "O", "O", "Hf", "Hf", "Hf", "Hf", "Hf", "Hf", "Hf", "Hf", "O", "O", "O", "O", "O", "O", "O", "O", "Pt", "Pt", "Pt", "Pt", "Pt", "Pt", "Pt", "Pt", "Pt", "Pt", "Pt", "Pt", "Pt", "Pt", "Pt", "Sn", "Sn", "Sn", "Sn", "Sn", "Pt", "Pt", "Pt", "Pt", "Pt", "Pt", "Pt", "Pt", "Pt", "Pt", "Pt", "Pt", "Pt", "Pt", "Pt", "Sn", "Sn", "Sn", "Sn", "Sn", "Pt", "Pt", "Pt", "Pt", "Pt", "Pt", "Pt", "Pt", "Pt", "Pt", "Pt", "Pt", "Pt", "Pt", "Pt", "Sn", "Sn", "Sn", "Sn", "Sn", "Pt", "Pt", "Pt", "Pt", "Pt", "Pt", "Pt", "Pt", "Pt", "Pt", "Pt", "Pt", "Pt", "Pt", "Pt", "Sn", "Sn", "Sn", "Sn", "Sn"], "positions_angstrom": [[5.654, 5.559, 5.641], [5.654, 11.34, 5.641], [5.654, 17.121, 5.641], [5.654, 22.902, 5.641], [2.976, 2.668, 5.642], [2.976, 8.449, 5.642], [2.976, 14.23, 5.642], [2.976, 20.011, 5.642], [5.371, 3.041, 5.5], [5.371, 8.822, 5.5], [5.371, 14.603, 5.5], [5.371, 20.384, 5.5], [3.26, 0.15, 5.5], [3.26, 5.931, 5.5], [3.26, 11.712, 5.5], [3.26, 17.493, 5.5], [1.665, 4.096, 7.228], [1.665, 9.878, 7.228], [1.665, 15.659, 7.228], [1.665, 21.44, 7.228], [1.212, 1.206, 7.228], [1.212, 6.987, 7.228], [1.212, 12.768, 7.228], [1.212, 18.549, 7.228], [2.87, 23.099, 7.483], [2.87, 5.756, 7.483], [2.87, 11.537, 7.483], [2.87, 17.318, 7.483], [0.007, 2.865, 7.483], [0.007, 8.646, 7.483], [0.007, 14.427, 7.483], [0.007, 20.208, 7.483], [4.503, 4.524, 7.822], [4.503, 10.305, 7.822], [4.503, 16.086, 7.822], [4.503, 21.867, 7.822], [4.128, 1.633, 7.822], [4.128, 7.414, 7.822], [4.128, 13.195, 7.822], [4.128, 18.976, 7.822], [2.868, 2.955, 9.632], [2.932, 8.717, 9.672], [2.946, 14.561, 9.618], [2.824, 20.224, 9.591], [5.712, 0.127, 9.588], [5.726, 5.832, 9.677], [5.82, 11.484, 9.623], [5.712, 17.378, 9.585], [2.547, 5.742, 9.552], [2.554, 11.371, 9.562], [2.467, 17.284, 9.654], [2.456, 23.259, 9.546], [0.363, 2.797, 9.603], [0.337, 8.817, 9.605], [0.415, 14.734, 9.558], [0.366, 20.093, 9.538], [4.342, 1.417, 11.248], [4.412, 7.196, 11.402], [4.443, 13.038, 11.036], [4.356, 18.759, 11.168], [4.245, 4.336, 11.234], [4.362, 10.142, 11.314], [4.333, 15.908, 11.393], [4.227, 21.667, 11.037], [-0.09, 2.966, 11.578], [0.035, 8.666, 11.613], [0.099, 14.427, 11.498], [-0.12, 20.318, 11.462], [2.872, -0.01, 11.48], [2.786, 5.811, 11.539], [3.024, 11.674, 11.478], [2.944, 17.357, 11.623], [1.566, 1.586, 11.95], [1.575, 7.399, 11.457], [1.607, 13.138, 11.388], [1.633, 19.106, 11.841], [1.308, 4.454, 11.641], [1.45, 10.326, 11.993], [1.445, 15.962, 12.082], [1.306, 21.793, 11.564], [3.302, 26.886, 14.508], [6.284, 22.285, 14.472], [6.14, 41.033, 14.423], [8.685, 36.064, 14.374], [5.998, 31.516, 14.584], [7.717, 29.296, 14.508], [4.88, 24.677, 14.401], [4.738, 43.289, 14.343], [7.534, 38.625, 14.204], [4.622, 33.966, 14.502], [6.17, 27.071, 14.44], [3.372, 22.49, 14.348], [9.079, 40.989, 14.437], [5.903, 36.398, 14.338], [3.119, 31.737, 14.596], [4.672, 29.292, 14.368], [7.582, 24.733, 14.033], [7.814, 43.199, 13.675], [4.488, 38.589, 14.42], [7.238, 33.845, 14.058], [6.172, 28.624, 16.863], [3.368, 24.001, 16.841], [6.155, 42.552, 16.846], [5.991, 37.871, 16.835], [3.116, 33.275, 16.928], [4.584, 30.886, 16.953], [7.577, 26.237, 16.854], [4.727, 21.668, 16.741], [4.685, 40.181, 16.784], [7.386, 35.564, 16.865], [3.312, 28.486, 16.911], [6.252, 23.886, 16.833], [3.332, 42.486, 16.822], [8.796, 37.912, 16.747], [6.01, 33.218, 16.896], [7.54, 30.904, 16.853], [4.823, 26.242, 16.736], [1.956, 21.659, 16.745], [7.471, 40.206, 16.592], [4.499, 35.581, 16.68], [3.11, 29.966, 19.261], [6.562, 25.341, 19.261], [4.261, 43.84, 19.261], [7.713, 39.216, 19.261], [5.412, 34.591, 19.261], [4.836, 27.653, 19.261], [8.289, 23.029, 19.261], [5.987, 41.528, 19.261], [3.686, 36.903, 19.261], [7.138, 32.278, 19.261], [5.987, 29.966, 19.261], [3.686, 25.341, 19.261], [7.138, 43.84, 19.261], [4.836, 39.216, 19.261], [8.289, 34.591, 19.261], [7.713, 27.653, 19.261], [5.412, 23.029, 19.261], [3.11, 41.528, 19.261], [6.563, 36.903, 19.261], [4.261, 32.278, 19.261], [3.494, 26.883, 21.576], [6.946, 22.258, 21.576], [4.644, 40.757, 21.576], [8.097, 36.132, 21.576], [5.795, 31.508, 21.576], [7.521, 29.195, 21.576], [5.22, 24.57, 21.576], [2.918, 43.07, 21.576], [6.371, 38.445, 21.576], [4.069, 33.82, 21.576], [6.371, 26.883, 21.576], [4.069, 22.258, 21.576], [7.521, 40.757, 21.576], [5.22, 36.132, 21.576], [2.918, 31.508, 21.576], [4.645, 29.195, 21.576], [8.097, 24.57, 21.576], [5.795, 43.07, 21.576], [3.494, 38.445, 21.576], [6.946, 33.82, 21.576]]}, "notes_on_the_results": {"warnings": ["The first layer's atoms have moved sideways against one another by 0.8 Å in rms, so that layer has turned or rearranged under the rest of the film, and the results are for that structure. In PET-MAD this placing takes 0.82 J/m² to part, against a median of 0.72 for all 16.", "The ceramic's top, from which the height is taken, is at its highest O, and 0.28 Å above the bare face's. Of the atoms in its outer 1 Å, 3 of 16 O have risen by 0.16 to 0.29 Å, 2 of 8 Hf have risen by 0.12 Å and 7 of 16 O have sunk by 0.14 to 0.38 Å. The rest have kept their heights within 0.1 Å."]}, "run_times": ["search of a film's placings with PET-MAD (160 atoms): 203 s on 16 vCPUs (AMD EPYC).", "r²SCAN+rVV10 relaxation of a slab, 5 runs (80 to 160 atoms): 70 to 709 s each on 16 vCPUs (AMD EPYC, Intel Xeon).", "r²SCAN+rVV10 levels of a slab (160 atoms): 180 s on 16 vCPUs (AMD EPYC)."]}